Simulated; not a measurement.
{"formula": "CaSO3", "space_group": "P2_1/m", "property": "band gap under pressure", "method": {"name": "r²SCAN, from cells of slightly less and more volume with the shape and atoms relaxed, at 0 K", "program": "dft", "known_error": "In our tests of r²SCAN on nine mostly stiff crystals without moments, the gap's dE/d ln V was on average 1.0 eV from the measured one and its dE/dP 7 meV per GPa, though a soft crystal's error per GPa can be many times that."}, "notes": ["The remaining notes are on the crystal's structure and ground state.", "The gap in r²SCAN is typically 20 to 30% too narrow, by our tests."], "caution": "Some of these results are doubtful; see the notes after them.", "values": {"gap_slope_with_pressure_meV_per_GPa": -9.7, "gap_slope_with_log_volume_eV": 0.66, "least_direct_gap_slope_with_log_volume_eV": 0.7, "hydrostatic_bulk_modulus_GPa": 68.7}, "structure": {"cell": {"a": 4.257, "b": 5.115, "c": 5.99, "beta": 105.99}, "sites": [["Ca", "2e", 0.1559, 0.25, 0.2827], ["S", "2e", 0.4247, 0.25, 0.8324], ["O", "2e", 0.7983, 0.25, 0.8818], ["O", "4f", 0.3139, 0.015, 0.6705]], "relaxed_in": "r²SCAN", "starting_structure": "a calculated one from the Open Quantum Materials Database"}, "ground_state": {"method": "r²SCAN", "program": "dft", "energy_above_hull_meV_per_atom": 101, "band_gap_eV": 4.73, "magnetic_order": "none"}, "notes_on_the_results": {"notes": ["With 2% less and more volume (steps of 0.02 in ln V), and the shape and atoms relaxed, the pressure changes by +1.45 and −1.30 GPa, which is a bulk modulus of 68.7 GPa. Each 1% of volume changes a by 0.26%, b by 0.30% and c by 0.53%, and the angles too.", "The r²SCAN gap changes by −14 meV when squeezed and by +13 meV when stretched, so dE/d ln V is 0.66 eV and dE/dP is −9.7 meV per GPa.", "The least direct gap changes by −14 meV when squeezed and by +13 meV when stretched, so its dE/d ln V is 0.70 eV and its dE/dP is −10.1 meV per GPa.", "A slope of under 1 eV in the volume is within the method's error, so even its sign is unsure.", "The remaining notes are on the crystal's structure and ground state.", "Another structure of this formula, one built by analogy with a form of CaSeO₃, in space group P2_1/c, lies 17 meV per atom below the crystal."]}, "run_times": {"this_property": ["r²SCAN relaxation in a fixed cell, 7 runs (10 atoms, 324 k-points): from 8 s to 20 s (both of those: 5 steps) on 16 vCPUs, summing to 91 s.", "r²SCAN single point with band energies, 3 runs (10 atoms, 72 k-points, bands at 79 k-points): 18 s each on 4 vCPUs (Intel Xeon), summing to 54 s.", "Together these used 28 vCPU-minutes."]}}